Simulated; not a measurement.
{"formula": "La12Ni5Ga", "space_group": "Immm", "property": "orbital make-up of the electronic states", "method": {"name": "r²SCAN, with Löwdin's projections of the states", "program": "our DFT code", "known_error": "In our tests on 61 crystals, our DFT code and VASP agreed within 0.05 eV on a centre and 1 point on a share nine times in ten, but another choice of orbitals often changes a share by 10 to 60% of itself, and typically moves a centre by 0.1 eV, or by 0.3 for an early metal's d and 0.7 for a metal's p."}, "notes": ["Our DFT code projects the states on free atoms' orbitals, made orthogonal by Löwdin's method, and our own script averages over energy, so counts and shares are approximate.", "A shell's centre is the mean energy of the middle 80% of its filled states, over all its element's atoms, and its marks are the means around their 10% and 90% points. Its count includes its share of the bonds, so a formally empty shell has one too.", "Energies are from the Fermi level, and states are counted down to −12 eV, or −17 for La 5d, Ga 4s and Ga 4p. A shell may have gaps between its marks, so its centre is a mean and needn't be a level. Weight in a distant band can pull a mark far out, and the centre too.", "Densities of states are of both spins, and are converged to about 5%, except beside narrow peaks and in dips. Those at the Fermi level are averaged over about 0.1 eV, so beside a steep edge they take in its tail.", "The rest of the states lies in shells that aren't named, such as most elements' outer s, or in no orbital, as between the atoms. Most metals' empty p shells aren't projected on, so their neighbours' counts and shares take in part of that weight.", "The d shell of La is wide enough to take in part of the neighbours' states, so its weight in the filled states and at the Fermi level can be too high.", "The f shell of La is empty in the free atom, so its count is mixed in from other states, and its weight in the filled states and at the Fermi level depends much on the projection."], "structure": {"cell": {"a": 9.666, "b": 10.056, "c": 10.511}, "sites": [["La", "8l", 0, 0.1858, 0.199], ["La", "8m", 0.3074, 0, 0.3295], ["La", "8n", 0.3091, 0.1783, 0], ["Ni", "2a", 0, 0, 0], ["Ni", "4g", 0, 0.3662, 0], ["Ni", "4j", 0.5, 0, 0.129], ["Ga", "2c", 0.5, 0.5, 0]], "relaxed_in": "r²SCAN", "starting_structure": "a calculated one from the Alexandria database"}, "values": {"filled_shells": {"La 5d": {"electrons_per_atom": 2.3, "centre_eV": -1.52, "lower_mark_eV": -3.1, "upper_mark_eV": -0.3}, "La 4f": {"electrons_per_atom": 0.2, "centre_eV": -1.37, "lower_mark_eV": -2.7, "upper_mark_eV": -0.2}, "Ni 3d": {"electrons_per_atom": 8.8, "centre_eV": -2.17, "lower_mark_eV": -2.7, "upper_mark_eV": -1.5}, "Ga 4s": {"electrons_per_atom": 1.3, "centre_eV": -5.78, "lower_mark_eV": -5.9, "upper_mark_eV": -4.3}, "Ga 4p": {"electrons_per_atom": 2.3, "centre_eV": -1.18, "lower_mark_eV": -2.3, "upper_mark_eV": -0.4}}, "states_at_the_fermi_level_per_eV_per_atom": 0.87, "mean_states_per_eV_per_atom_in_ranges_from_the_fermi_level": {"−1.5 to 0 eV": 0.94, "−0.3 to 0 eV": 0.76, "0 to 0.3 eV": 0.97, "0 to 1.5 eV": 1.37}, "shares_at_the_fermi_level_percent": {"La 5d": 67, "Ni 3d": 8, "La 4f": 7, "Ga 4p": 3, "the rest": 14}, "states_at_the_fermi_level_per_eV_per_atom_of_its_element": {"La 5d": 0.88, "La 4f": 0.095, "Ni 3d": 0.24, "Ga 4s": 0.05, "Ga 4p": 0.47}}, "ground_state": {"method": "r²SCAN", "program": "our DFT code", "energy_above_hull_meV_per_atom": 8, "magnetic_order": "none"}, "notes_on_the_results": {"notes": ["Within 1.5 eV of the Fermi level the density of states, per eV and atom and averaged over about 0.1 eV, is highest (1.96) at the upper end of that range. Within 1.5 eV of the Fermi level it is lowest (0.70) at −0.25 eV."]}, "run_times": {"this_property": ["Our DFT code, r²SCAN single point with density of states (18 atoms, 5×5×5 k-mesh, 10×10×10 k-mesh for the density of states): 3.5 min on 16 vCPUs (Intel Xeon)."]}}